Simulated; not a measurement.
{"material": "amorphous Ti₀.₆Ga₀.₄O₁.₈ on GaN", "family": "amorphous insulators on GaN and silicon carbide", "design": {"channel": "GaN", "host": "Ti", "guest": "Ga", "share": 0.4, "nitrogen": 0}, "what": "one cell of amorphous Ti₀.₆Ga₀.₄O₁.₈", "formula": "Ga16Ti24O72", "method": "Quenched from the melt with the learned potential PET-MAD, which also gave the vibrations, and relaxed with its cell in r²SCAN (our DFT code). The gap with vibrations is from one snapshot, so its difference from the gap at rest is noisy. A gap is at Γ. It passes over one filled level for every 20 anions, and up to as many empty ones that are spread over fewer than ten atoms. The optical permittivity is from r²SCAN in VASP.", "check_against_measurements": {"summary": "Barriers for holes were compared with 18 photoemission values from three groups, mostly of simple oxides on GaN. A change of insulator within one group's values was 0.63 eV off, against 1.03 eV for predicting no change, but among the metal oxides alone it was hardly better than predicting no change. Barriers for electrons failed the same check (1.6 eV off, no better than no change), and oxynitrides, the interface's own dipole and the other properties are unchecked.", "properties": {"barrier for holes": {"bar": "missed, with an error in a change of 0.63 eV, where 0.5 was allowed and predicting no change gives 1.03", "least_change_taken_as_resolved": "0.65 eV"}}, "failed": {"barrier for electrons": "an error in a change of 1.63 eV, against a bar of 0.50 and 1.60 for predicting no change"}}, "caveats": ["The hybrid's gaps of these glasses can miss those of real films by about 2 eV either way. Silica's is 9.9 eV against a measured 8.9 (Afanas'ev and Stesmans, 2000), and MgO's barriers on GaN are 2.3 eV for holes and 0.1 for electrons, against a measured 1.2 and 2.8 (Supardan and colleagues, 2019)."], "caution": "Some of these results are doubtful; see the notes after them.", "quench_ps": 14.7, "partly_crystallised": false, "density_g_cm3": 3.767, "optical_permittivity_zz": 3.978, "gap_ev": {"r2scan": 3.58, "hse06": 4.756, "dielectric_dependent_pbe0": 5.54, "dielectric_dependent_pbe0_with_vibrations": 5.317}, "cations": {"Ga": {"anions_around": 4.375, "median_bond_angstrom": 1.88}, "Ti": {"anions_around": 5.375, "median_bond_angstrom": 1.931}}, "largest_force_left_ev_angstrom": 0.023, "structure_from_learned_potential": {"lattice_angstrom": [[11.524, 0.0, 0.0], [0.0, 11.524, 0.0], [0.0, 0.0, 11.524]], "sites_fractional": [["O", 0.3137, 0.9576, 0.7179], ["O", 0.4531, 0.6629, 0.6976], ["O", 0.6471, 0.4352, 0.3957], ["Ti", 0.1466, 0.9683, 0.341], ["O", 0.8955, 0.2925, 0.4747], ["Ti", 0.6139, 0.4556, 0.2301], ["Ti", 0.4864, 0.9131, 0.9982], ["O", 0.2498, 0.741, 0.8327], ["Ti", 0.3299, 0.9542, 0.5503], ["O", 0.3933, 0.0962, 0.5352], ["O", 0.1958, 0.1994, 0.1182], ["O", 0.3304, 0.4667, 0.6413], ["O", 0.4926, 0.8169, 0.3208], ["O", 0.312, 0.9515, 0.3803], ["O", 0.6055, 0.0542, 0.6983], ["Ti", 0.6009, 0.5902, 0.4496], ["Ga", 0.975, 0.0734, 0.8595], ["Ti", 0.7498, 0.9978, 0.709], ["O", 0.6382, 0.1938, 0.5063], ["Ti", 0.4103, 0.3717, 0.7343], ["O", 0.1258, 0.6515, 0.0229], ["Ga", 0.7956, 0.2148, 0.1979], ["Ga", 0.3531, 0.6094, 0.5768], ["Ti", 0.9444, 0.7202, 0.0466], ["O", 0.0762, 0.5997, 0.4845], ["O", 0.9925, 0.0134, 0.3988], ["O", 0.0121, 0.7799, 0.1679], ["O", 0.411, 0.1945, 0.748], ["Ga", 0.583, 0.8627, 0.4645], ["O", 0.9897, 0.7691, 0.9016], ["O", 0.4609, 0.8672, 0.5674], ["O", 0.3054, 0.6776, 0.2252], ["Ga", 0.8034, 0.4547, 0.0513], ["O", 0.6729, 0.7309, 0.4873], ["O", 0.8162, 0.1318, 0.3327], ["O", 0.2636, 0.7428, 0.5843], ["Ti", 0.2918, 0.4954, 0.2121], ["O", 0.6358, 0.5228, 0.5961], ["Ga", 0.7156, 0.0755, 0.4367], ["O", 0.3139, 0.38, 0.8596], ["O", 0.469, 0.8326, 0.8582], ["Ga", 0.7208, 0.1113, 0.9754], ["O", 0.5091, 0.3197, 0.6071], ["O", 0.1816, 0.9687, 0.1889], ["O", 0.8554, 0.0872, 0.6247], ["Ti", 0.4693, 0.6916, 0.226], ["Ti", 0.8163, 0.7835, 0.5749], ["Ga", 0.6894, 0.3413, 0.8152], ["Ga", 0.1147, 0.7569, 0.5181], ["O", 0.216, 0.1694, 0.8957], ["O", 0.4684, 0.9911, 0.144], ["O", 0.7613, 0.3742, 0.1827], ["Ti", 0.6536, 0.6806, 0.0053], ["O", 0.0324, 0.3425, 0.004], ["Ti", 0.9861, 0.1734, 0.3857], ["Ti", 0.9913, 0.5576, 0.6049], ["O", 0.4462, 0.6044, 0.4471], ["O", 0.0445, 0.1664, 0.5608], ["O", 0.1523, 0.1439, 0.357], ["O", 0.8549, 0.1754, 0.0524], ["O", 0.6635, 0.534, 0.0704], ["O", 0.0727, 0.5082, 0.8773], ["O", 0.5528, 0.4355, 0.8003], ["O", 0.6123, 0.9846, 0.9638], ["Ti", 0.9751, 0.3797, 0.8484], ["Ga", 0.2049, 0.0447, 0.0473], ["O", 0.283, 0.3746, 0.3046], ["O", 0.5787, 0.0069, 0.3761], ["O", 0.1277, 0.5461, 0.2164], ["O", 0.775, 0.8388, 0.7131], ["O", 0.5213, 0.7568, 0.0798], ["Ti", 0.0222, 0.0052, 0.5898], ["O", 0.9675, 0.837, 0.5546], ["Ga", 0.3244, 0.0795, 0.8206], ["O", 0.9278, 0.5521, 0.0738], ["Ti", 0.2808, 0.2899, 0.9808], ["O", 0.2442, 0.4305, 0.0723], ["O", 0.9807, 0.4068, 0.6793], ["Ti", 0.1073, 0.6758, 0.8539], ["O", 0.8199, 0.4161, 0.894], ["O", 0.9764, 0.2389, 0.2359], ["O", 0.614, 0.6196, 0.2844], ["O", 0.6583, 0.6544, 0.8545], ["Ti", 0.9159, 0.2541, 0.6216], ["O", 0.5373, 0.3221, 0.2174], ["O", 0.7284, 0.9372, 0.5202], ["Ga", 0.5848, 0.5821, 0.7368], ["O", 0.1624, 0.9478, 0.5332], ["Ti", 0.0902, 0.5021, 0.0567], ["O", 0.1318, 0.8023, 0.3626], ["O", 0.6565, 0.1405, 0.1378], ["O", 0.8523, 0.6292, 0.5876], ["O", 0.0623, 0.655, 0.702], ["O", 0.3996, 0.1476, 0.2736], ["Ti", 0.4434, 0.9853, 0.2971], ["Ga", 0.0171, 0.2007, 0.0852], ["Ti", 0.3685, 0.7968, 0.7498], ["Ga", 0.2558, 0.2231, 0.2708], ["O", 0.7566, 0.3191, 0.6703], ["Ga", 0.1412, 0.7092, 0.2323], ["O", 0.4174, 0.2303, 0.0276], ["O", 0.6449, 0.2311, 0.9093], ["O", 0.3354, 0.9926, 0.962], ["O", 0.0446, 0.9954, 0.7412], ["O", 0.9658, 0.2272, 0.8034], ["Ti", 0.5121, 0.1575, 0.6161], ["Ga", 0.6562, 0.3565, 0.5432], ["O", 0.7848, 0.7492, 0.0464], ["O", 0.0476, 0.0604, 0.0025], ["Ti", 0.5053, 0.1851, 0.1498], ["O", 0.8158, 0.0387, 0.8556], ["O", 0.4536, 0.5235, 0.1914]]}, "structure_after_r2scan": {"lattice_angstrom": [[11.233, 0.172, -0.136], [0.172, 11.51, 0.113], [-0.136, 0.113, 11.653]], "sites_fractional": [["O", 0.3354, 0.9486, 0.7262], ["O", 0.4599, 0.6643, 0.6998], ["O", 0.6448, 0.431, 0.3932], ["Ti", 0.1462, 0.9712, 0.3469], ["O", 0.8954, 0.2965, 0.4759], ["Ti", 0.6098, 0.4566, 0.229], ["Ti", 0.4858, 0.9146, 0.0094], ["O", 0.2602, 0.7388, 0.8441], ["Ti", 0.3377, 0.9392, 0.555], ["O", 0.3917, 0.0871, 0.5376], ["O", 0.196, 0.1946, 0.1199], ["O", 0.3239, 0.478, 0.6422], ["O", 0.4958, 0.817, 0.3213], ["O", 0.314, 0.9453, 0.3864], ["O", 0.6036, 0.0511, 0.7022], ["Ti", 0.6083, 0.5892, 0.4456], ["Ga", 0.9816, 0.0721, 0.8602], ["Ti", 0.7534, 0.9977, 0.7108], ["O", 0.6328, 0.1899, 0.5086], ["Ti", 0.4036, 0.3733, 0.7317], ["O", 0.1263, 0.6519, 0.0202], ["Ga", 0.7945, 0.2203, 0.1919], ["Ga", 0.3583, 0.6182, 0.5771], ["Ti", 0.9302, 0.7244, 0.035], ["O", 0.0813, 0.6009, 0.4867], ["O", 0.9882, 0.0199, 0.4033], ["O", 0.9994, 0.7816, 0.157], ["O", 0.3998, 0.1956, 0.7432], ["Ga", 0.5954, 0.8607, 0.4557], ["O", 0.9837, 0.7711, 0.8926], ["O", 0.4775, 0.8608, 0.5608], ["O", 0.2959, 0.6791, 0.2314], ["Ga", 0.7857, 0.4674, 0.0395], ["O", 0.6884, 0.7266, 0.482], ["O", 0.8103, 0.1453, 0.3337], ["O", 0.2696, 0.7553, 0.58], ["Ti", 0.2853, 0.4976, 0.2155], ["O", 0.6426, 0.5166, 0.5909], ["Ga", 0.7171, 0.0773, 0.4365], ["O", 0.3089, 0.383, 0.8593], ["O", 0.4985, 0.7994, 0.8839], ["Ga", 0.7208, 0.1084, 0.9747], ["O", 0.5006, 0.3203, 0.605], ["O", 0.1864, 0.9657, 0.1961], ["O", 0.8595, 0.0875, 0.6269], ["Ti", 0.4659, 0.6931, 0.229], ["Ti", 0.8212, 0.7825, 0.5829], ["Ga", 0.6891, 0.3331, 0.8107], ["Ga", 0.1144, 0.7584, 0.5181], ["O", 0.2113, 0.1709, 0.8931], ["O", 0.4636, 0.9953, 0.1453], ["O", 0.7551, 0.3806, 0.1711], ["Ti", 0.6341, 0.6916, 0.9802], ["O", 0.0462, 0.3388, 0.9972], ["Ti", 0.9818, 0.1797, 0.386], ["Ti", 0.0072, 0.5556, 0.6118], ["O", 0.4503, 0.6087, 0.449], ["O", 0.051, 0.1674, 0.5652], ["O", 0.1517, 0.1448, 0.3583], ["O", 0.8547, 0.1802, 0.0484], ["O", 0.6443, 0.5479, 0.0613], ["O", 0.061, 0.5145, 0.8776], ["O", 0.5499, 0.4322, 0.7946], ["O", 0.6115, 0.9836, 0.9694], ["Ti", 0.9744, 0.3787, 0.8482], ["Ga", 0.209, 0.0387, 0.0549], ["O", 0.2773, 0.375, 0.3073], ["O", 0.5857, 0.0059, 0.3668], ["O", 0.1164, 0.5503, 0.2129], ["O", 0.7744, 0.8378, 0.7168], ["O", 0.5126, 0.7615, 0.0926], ["Ti", 0.026, 0.0089, 0.5959], ["O", 0.9718, 0.8396, 0.5632], ["Ga", 0.3183, 0.0791, 0.8179], ["O", 0.9166, 0.5576, 0.0634], ["Ti", 0.2695, 0.2926, 0.977], ["O", 0.2429, 0.4328, 0.0764], ["O", 0.9893, 0.4034, 0.6812], ["Ti", 0.1089, 0.6783, 0.8554], ["O", 0.8156, 0.4111, 0.8927], ["O", 0.9733, 0.2406, 0.2321], ["O", 0.6176, 0.6178, 0.2838], ["O", 0.6771, 0.6368, 0.8448], ["Ti", 0.9209, 0.2557, 0.6234], ["O", 0.5332, 0.3221, 0.2153], ["O", 0.7349, 0.9379, 0.5214], ["Ga", 0.5954, 0.5733, 0.7295], ["O", 0.1648, 0.9517, 0.5329], ["Ti", 0.0851, 0.5056, 0.0543], ["O", 0.1178, 0.8059, 0.3629], ["O", 0.6575, 0.1412, 0.1333], ["O", 0.8632, 0.6286, 0.6056], ["O", 0.0856, 0.6545, 0.7009], ["O", 0.3992, 0.1475, 0.2776], ["Ti", 0.441, 0.9848, 0.299], ["Ga", 0.0184, 0.1998, 0.0843], ["Ti", 0.3847, 0.7912, 0.7729], ["Ga", 0.2524, 0.2252, 0.2719], ["O", 0.757, 0.3139, 0.6685], ["Ga", 0.1297, 0.7142, 0.2349], ["O", 0.4112, 0.2282, 0.027], ["O", 0.6376, 0.2223, 0.8985], ["O", 0.3318, 0.9844, 0.9584], ["O", 0.0587, 0.9961, 0.7463], ["O", 0.9643, 0.2261, 0.8036], ["Ti", 0.5051, 0.1562, 0.6178], ["Ga", 0.6509, 0.3508, 0.5401], ["O", 0.7676, 0.757, 0.0292], ["O", 0.0498, 0.0562, 0.0055], ["Ti", 0.5025, 0.1859, 0.1511], ["O", 0.8197, 0.0354, 0.8569], ["O", 0.4484, 0.5267, 0.1961]]}, "notes_on_the_results": {"known_limit": "Against 12 measured cases on GaN and SiC, ten of this method's conduction edges were within about 0.8 eV, as often high as low. MgO's was about 3 eV too low, and that of an oxide of Al and Ti 1.5 eV too high. So a change in the barrier for electrons between insulators was no better than predicting none. "}, "run_times": ["r²SCAN and HSE06 on the channel's crystal in our DFT code (4 atoms): 11 s on 16 vCPUs (Intel Xeon).", "melt, quench and vibrations of the glass with PET-MAD, 6 runs (112 atoms): 2,426 to 2,593 s each on 4 vCPUs (AMD EPYC).", "r²SCAN relaxation of the glass in our DFT code, 6 runs (112 atoms): 169 to 519 s each on 16 vCPUs (AMD EPYC).", "levels of the glass in our DFT code, once with HSE06 and twice with dielectric-dependent PBE0, 6 runs (112 atoms): 354 to 638 s each on 16 vCPUs (AMD EPYC).", "melt and quench of the insulator on the channel with PET-MAD, 10 runs (289 atoms): 743 to 1,578 s each on 16 vCPUs (AMD EPYC, Intel Xeon).", "r²SCAN relaxation of the stack in our DFT code, 10 runs (379 atoms): 341 to 715 s each on 16 vCPUs (AMD EPYC)."]}